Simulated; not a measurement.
{"step": "CH2CHCC* → CHCHCC* + H*", "face": "RhAl(110)", "about": "Part of a network of reactions for the thermal atomic layer deposition of RhAl on itself. The slab was cut from the crystal at rev-vdW-DF2's lattice (a = 2.990 Å), and is 6.4 Å thick, with its lowest 50% of atoms held and Al and Rh outermost. In rev-vdW-DF2 it had the lowest surface energy of 8 endings of 5 low-index faces that aren't polar, each in its smallest cell, at chemical potentials midway between those of the film's equilibria with its two neighbouring solids. In rev-vdW-DF2's tests of this slab with Cl, CO and an adatom, a finer k-mesh than the energies' moved an energy of adsorption by up to 0.04 eV (2.3%), a wider cell (where the site was the same) by 0.009 eV (0.5%), and more held layers by 0.06 eV (3.7%), where the percentages are of those energies' mean size.", "method": "Plane-wave PAW DFT in our DFT code. rev-vdW-DF2 made the structures and vibrations, from starts that learned potentials proposed, and r²SCAN+rVV10, optB88-vdW and RPBE are single points on those structures. optB88-vdW is close kin to rev-vdW-DF2, so their agreement shows little, and RPBE has no dispersion, so it binds large fragments too weakly. A star marks what is adsorbed. Each fragment is alone in its cell on a clean face, where a film that grows is crowded and rough. Energies are electronic, with no zero-point energy unless they say so. The slab is Al32Rh32, with its lowest 32 atoms held, in a cell of 1.01 nm² by 25 Å, with a dipole correction. Its k-mesh is 2×2 shifted for structures and 3×3 for energies, which are extrapolated from a Gaussian smearing of 0.2 eV. Each energy had a search for lower electronic states. rev-vdW-DF2's also tested for a magnet, and the other methods have spin only where it found one. Wavenumbers are with the slab held still, so by the reduced mass the stretch of a bond to one of its atoms is too low, by up to about half where that atom is much the lighter. Reactants and products are each at their lowest found, and apart, from runs that aren't among those timed here. Atoms count as bonded within 1.22 times the sum of their covalent radii plus 0.1 Å, and hollows of different stacking aren't told apart.", "search": "The learned potential PET-MAD began 18 scans and 40 guesses with the bonds half made, and refined the lowest, which it also tried at 24 other places. Another learned potential climbed from 32 copies of the lowest tops. DFT tried 3 of the lowest paths, and a lower one may exist. Moves between sites and conformers are taken to be faster than the step. One calculator jumped between all these structures, which is the likely cause of any warning on its trajectory's energy.", "known_errors": ["Against 15 barriers of small molecules on Ru, Rh, Ir and NiAl, derived from measurements (three are those of functionals that match molecular beams, one of them RPBE), the mean absolute error was 0.41 eV (46% of the mean size) in rev-vdW-DF2, 0.50 (55%) in r²SCAN+rVV10, 0.35 (39%) in optB88-vdW and 0.16 (18%) in RPBE. On average rev-vdW-DF2 put the 7 from the gas 0.56 eV (77%) too low, the 5 splittings on the surface 0.29 eV (31%) too low and the 3 recombinations 0.28 eV (22%) too high. In rev-vdW-DF2, 29 differences between them of over 0.2 eV (0.87 on average) were 58% off, and 86% had the right sign. So rev-vdW-DF2 missed our pass mark (0.2 eV and 25%, with differences under 50% off and 85% right in sign). RPBE met it. Trends between faces are barely tested. No measured case had a halogen, a precursor or a large ligand, or was on Mo or a silicide.", "A random 162 steps were searched again on PET-MAD alone, about three times as hard and from another seed. In rev-vdW-DF2 its top was over 0.1 eV lower (about 14% of a typical barrier) in 24, and that much higher in 11. Only 10 of the lower ones were converged saddles that lead to the products, and those were at most 0.5 eV lower.", "As a test of the program alone, VASP made r²SCAN+rVV10 single points on the same structures for 1099 steps of smaller fragments without spin. Its barriers differed from our DFT code's by a mean 0.004 eV (0.6% of their mean size), and by at most 0.03."], "outcome": "The top is a saddle that was converged on DFT's forces, with a negative curvature along its mode. DFT relaxations from its two sides gave the structures before and after it. Those could stop at 0.05 eV/Å, so either may be a shelf and no true minimum.", "top_above_the_reactants_eV": {"rev-vdW-DF2": 0.54, "r²SCAN+rVV10": 0.45, "optB88-vdW": 0.69, "RPBE": 0.76, "range": "0.31 eV, 51% of their mean size (0.24 eV without RPBE)"}, "reaction_energy_eV": {"rev-vdW-DF2": -0.05, "r²SCAN+rVV10": -0.17, "optB88-vdW": 0.1, "RPBE": 0.19, "range": "0.36 eV, 282% of their mean size (0.27 eV without RPBE)", "signs": "differ"}, "rates": {"about": "By transition-state theory, at kT/h over the highest in free energy of the top and the two sides, with no tunnelling, diffusion or count of equivalent paths. Where two fragments meet, a constant is per site, and is to be multiplied by both coverages. The adsorbate's atoms vibrate harmonically on a rigid slab, with imaginary modes and those under 50 cm⁻¹ raised to that, which understates the entropy of what is loosely bound.", "°C": [200, 300, 400], "forward": {"rev-vdW-DF2_zero_point_change_to_the_top_eV": -0.14, "rev-vdW-DF2_prefactor_over_the_top_at_300_°C_per_s": "1.0e+12", "log10_rate_constant_per_s": {"rev-vdW-DF2": [7.8, 8.5, 9.1], "r²SCAN+rVV10": [8.6, 9.2, 9.7], "optB88-vdW": [6.1, 7.2, 7.9], "RPBE": [5.4, 6.6, 7.4], "range": [3.2, 2.6, 2.3], "range_without_RPBE": [2.5, 2.0, 1.8]}}, "backward": {"rev-vdW-DF2_zero_point_change_to_the_top_eV": 0.01, "rev-vdW-DF2_prefactor_over_the_top_at_300_°C_per_s": "1.0e+13", "log10_rate_constant_per_s": {"rev-vdW-DF2": [6.7, 7.8, 8.6], "r²SCAN+rVV10": [6.3, 7.5, 8.3], "optB88-vdW": [6.6, 7.8, 8.6], "RPBE": [6.9, 8.0, 8.8], "range": [0.6, 0.5, 0.5], "range_without_RPBE": [0.4, 0.3, 0.3]}}}, "in_rev-vdW-DF2": {"apart": {"CH2CHCC*": "C to 1 Al and 2 Rh (×2)", "CHCHCC*": "C to 1 Al and 2 Rh; C to 1 Al and 1 Rh (×2)", "H*": "H to 1 Al and 2 Rh"}, "along_the_path": {"before": {"eV_against_the_top_on_the_structures_mesh": -0.38, "parting_C5–H7_Å": 1.13, "bonded": "C to 1 Al and 2 Rh; C to 1 Al and 1 Rh; C to 1 Rh"}, "top": {"eV_against_the_top_on_the_structures_mesh": 0.0, "parting_C5–H7_Å": 1.61, "bonded": "C to 1 Al and 2 Rh; C to 1 Al and 1 Rh (×2); H to 1 Rh"}, "after": {"eV_against_the_top_on_the_structures_mesh": -0.28, "parting_C5–H7_Å": 2.41, "bonded": "C to 1 Al and 2 Rh; C to 1 Al and 1 Rh (×2); H to 1 Al and 1 Rh"}}, "at_the_top": {"bonds_to_the_slab_Å": {"C1–Rh(s)": [1.99, 2.33], "C1–Al(s)": [2.17], "C2–Al(s)": [2.27], "C2–Rh(s)": [2.38], "C5–Rh(s)": [2.12], "C5–Al(s)": [2.36], "H7–Rh(s)": [1.63]}, "own_bonds_Å": {"C1–C2": 1.29, "C2–C3": 1.42, "C3–H4": 1.1, "C3–C5": 1.39, "C5–H6": 1.09}, "bader_charge_e": -1.18, "bader_charges_e": {"C1": -0.41, "C2": -0.52, "C3": 0.0, "H4": 0.07, "C5": -0.36, "H6": 0.05, "H7": -0.01}, "work_function_eV": {"clean": 5.05, "with_it": 4.53}, "d_band_centre_of_the_bonded_atoms_when_clean_eV": -1.61, "largest_move_of_a_slab_atom_Å": 0.2, "wavenumbers_cm-1": "803i 117 212 225 260 309 369 426 432 453 664 740 902 945 1143 1262 1389 1781 1835 3022 3056", "structure_Å": "C1 0.00 0.00 1.33; C2 -0.07 -1.23 1.71; C3 0.08 -2.49 2.36; H4 -0.47 -2.65 3.29; C5 0.81 -3.53 1.80; H6 0.81 -4.45 2.39; H7 2.40 -3.38 1.57; Al(s) 1.24 -1.02 -0.13; Rh(s) -1.55 -0.95 -0.13; Rh(s) 0.12 1.40 -0.09; Al(s) -0.69 -3.47 -0.03; Rh(s) 1.95 -3.49 0.01"}}, "run_times": ["a search for a fragment's poses with the learned potential PET-MAD (71 atoms): 394 s on 16 vCPUs (AMD EPYC).", "a search for a step's saddles with the learned potential PET-MAD (71 atoms): 543 s on 16 vCPUs (Intel Xeon).", "rev-vdW-DF2 search for a saddle and its ends in our DFT code, with the learned potential PET-MAD choosing the steps (71 atoms): 452 s on 16 vCPUs (AMD EPYC).", "rev-vdW-DF2 relaxation of a slab in our DFT code (64 atoms): 21 s on 16 vCPUs (AMD EPYC).", "rev-vdW-DF2 single point on a slab in our DFT code, with a search for lower electronic states, 3 runs (64 to 71 atoms): 12 to 160 s each on 16 vCPUs (AMD EPYC).", "r²SCAN+rVV10 single point on a slab in our DFT code, with a search for lower electronic states, 2 runs (64 to 71 atoms): 72 to 162 s each on 16 vCPUs (AMD EPYC, Intel Xeon).", "optB88-vdW single point on a slab in our DFT code, with a search for lower electronic states, 2 runs (64 to 71 atoms): 21 to 60 s each on 16 vCPUs (AMD EPYC).", "RPBE single point on a slab in our DFT code, with a search for lower electronic states, 2 runs (64 to 71 atoms): 18 to 36 s each on 16 vCPUs (AMD EPYC, Intel Xeon).", "searches for saddles and their ends with a learned potential, and not DFT (71 atoms): 14 s on one shared H100.", "rev-vdW-DF2 force constants of an adsorbate by finite differences in our DFT code, 2 runs (71 atoms): 221 to 261 s each on 16 vCPUs (AMD EPYC)."]}